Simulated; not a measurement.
{"formula": "Ba2SnS4", "space_group": "P2_1/c", "property": "relaxed structure and formation energy", "method": {"name": "r²SCAN+rVV10", "program": "dft", "known_error": "On compounds with a large volume per atom in our tests, it missed measured formation enthalpies by 0.06 eV per atom and volumes by 1.7% on average. Its competing phases and elements may have used any of our builds. Put on one zero, their energies agreed within 0.13 meV per atom in nine of ten, but about one magnetic run in fifty ended in another state."}, "notes": ["A learned potential took the relaxation's first steps, and DFT finished it. No distortion of lower symmetry was looked for, except any that an order of spins or orbitals brings, so the crystal may be unstable against one.", "The values with spin–orbit coupling rest on a further run, with no atom moved. All the others leave it out.", "The hull is built from a list of measured and predicted phases of these elements, in the same method. Most of those were relaxed by a learned potential and then loosely by DFT, which in a few left the potential's cell as it was.", "A label such as Ba1 counts that element's sites, in the structure's order.", "The formation energy is relative to bcc Ba, grey Sn and orthorhombic S₈.", "The gap in r²SCAN+rVV10 is typically 20 to 30% too narrow, by our tests."], "caution": "Some of these results are doubtful; see the notes after them.", "structure": {"cell": {"a": 8.543, "b": 8.488, "c": 11.998, "beta": 112.59}, "sites": [["Ba", "4e", 0.0434, 0.2018, 0.3519], ["Ba", "4e", 0.4289, 0.1264, 0.1653], ["Sn", "4e", 0.2991, 0.6871, 0.9901], ["S", "4e", 0.0885, 0.6142, 0.4422], ["S", "4e", 0.2425, 0.0167, 0.6089], ["S", "4e", 0.2711, 0.5979, 0.7944], ["S", "4e", 0.4291, 0.1931, 0.9026]], "relaxed_in": "r²SCAN+rVV10", "before_relaxation": {"source": "a calculated one from the Materials Project", "space_group": "P2_1/c", "cell": {"a": 8.587, "b": 8.65, "c": 12.127, "beta": 112.79}, "sites": [["Ba", "4e", 0.0413, 0.1927, 0.3501], ["Ba", "4e", 0.4253, 0.1234, 0.165], ["Sn", "4e", 0.2999, 0.6882, 0.9905], ["S", "4e", 0.0884, 0.6183, 0.446], ["S", "4e", 0.2468, 0.0146, 0.6075], ["S", "4e", 0.2697, 0.6021, 0.7957], ["S", "4e", 0.4289, 0.1936, 0.9026]]}}, "values": {"formation_energy_eV_per_atom": -1.707, "energy_above_hull_meV_per_atom": 0, "cohesive_energy_eV_per_atom": 4.6, "band_gap_eV": 2.42, "gap_is_direct": true, "least_direct_gap_eV": 2.42, "density_g_per_cm3": 4.31, "volume_Å3_per_atom": 28.69, "magnetic_order": "none", "formation_energy_with_spin_orbit_eV_per_atom": -1.706, "band_gap_with_spin_orbit_eV": 2.42, "least_direct_gap_with_spin_orbit_eV": 2.42, "dimensions_of_bonding": 3, "is_polar": false, "nearest_neighbours_Å": {"Sn–S": 2.37, "Ba–S": 3.07}, "neighbours": {"Ba1": "8 S at 3.09 to 3.64 Å", "Ba2": "8 S at 3.07 to 3.72 Å [1 more S at 4.10 Å]", "Sn": "4 S at 2.37 to 2.41 Å [SnS₄ tetrahedron, angles 102 to 113°]", "S1, S2 and S3": "1 Sn at 2.37 to 2.40 Å and 4 Ba at 3.07 to 3.72 Å", "S4": "1 Sn at 2.41 Å and 4 Ba (2 at 3.20, 1 at 3.23 and 1 at 3.24 Å)"}, "shortest_distances_of_other_pairs_Å": {"Ba–Sn": 3.84}, "lowest_mixture_of_other_formulas": [{"formula": "Ba7Sn3S13", "space_group": "Pnma", "share_of_atoms": 0.821, "formation_energy_eV_per_atom": -1.775, "structure_is_from": "the Materials Project"}, {"formula": "BaSnS3", "space_group": "Pnma", "share_of_atoms": 0.179, "formation_energy_eV_per_atom": -1.373, "structure_is_from": "the Materials Project"}], "energy_above_that_mixture_meV_per_atom": -4}, "measured": ["Measured: density 4.24 g/cm³ (α, monoclinic, X-ray diffraction).", "Measured: density 4.09 g/cm³ (α, modified β-K2SO4 type).", "Measured: density 4.24 g/cm³ (α, monoclinic, calculated from lattice parameters, X-ray).", "Measured on Ba2SnS4 (Pna21): volume 29.54 Å³/atom (diffraction)."], "notes_on_the_results": {"notes": ["Through its 8 S, Ba1 shares a face with 1 Ba, edges with 7 Ba and 3 Sn, and corners with 7 Ba and 2 Sn. Through its 8 S, Ba2 shares faces with 3 Ba, edges with 4 Ba and 3 Sn, and corners with 7 Ba and 2 Sn. Through its 4 S, Sn shares edges with 6 Ba, and corners with 4 Ba.", "Another structure of this formula, a measured one (COD 1528105) in space group Pna2_1, lies 15 meV per atom above the crystal.", "Not all of this formula's structures in our list were calculated, and another may lie nearer to the crystal in energy than the one that is 15 meV per atom higher.", "The relaxed crystal is itself among the listed phases, one from the Materials Project, and the Materials Project or the COD lists a sample in its space group.", "No moments survive from a start with parallel spins.", "The band gap is direct, at Γ."]}, "run_times": {"relaxation_and_ground_state": ["r²SCAN+rVV10 single point, 2 runs (28 atoms): 13 s (12 k-points, spin-polarised) and 20 s (60 k-points) on 16 vCPUs.", "r²SCAN+rVV10 single point (28 atoms, 12 k-points): 19 s on 4 vCPUs (AMD EPYC).", "r²SCAN+rVV10 relaxation (28 atoms, 12 k-points, 7 steps): 17 s on 16 vCPUs (Intel Xeon).", "r²SCAN+rVV10 single point with band energies, 2 runs (28 atoms, 12 k-points): 10 s (bands at 5 k-points) and 32 s (bands at 59 k-points) on 16 vCPUs.", "r²SCAN+rVV10+SOC single point with band energies (28 atoms, 12 k-points, bands at 13 k-points): 36 s on 16 vCPUs (AMD EPYC).", "Together these used 35 vCPU-minutes."]}}